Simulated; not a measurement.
{"formula": "VPt", "space_group": "Pmma", "property": "magnetocrystalline anisotropy and orbital moments", "method": {"name": "r²SCAN with spin–orbit coupling, in the projected form, by second variation, summed by tetrahedra", "program": "dft", "known_error": "On 20 ferromagnetic metals in our tests, given their measured structures and orders, it had the measured easy direction for 16 and the anisotropy constant within a factor of two for 10, but another order can reverse its sign. r²SCAN has no unique form for spins that can tilt. On 60 random magnets with small cells, in the DFT code but with smearing, older PAW data and coarser k-meshes, the spin–orbit part in its multicollinear form, which we trust less, differed from the projected form's by a median of 21%, and had the other sign for 6. In the projected form, second variation came within 10% of self-consistent runs for 56 of the 58 of those that had both."}, "notes": ["In the calculated order, spins are opposed in all of the V–V pairs at 2.70 Å and in none at 2.77 Å. The real crystal's pattern can be another.", "With so heavy an element, second variation can be a third off a self-consistent result.", "The anisotropy is for 0 K, and includes the dipolar energy. We haven't tested the orbital moments against measurements.", "The remaining notes are on the crystal's structure and ground state.", "r²SCAN can give a metal moments that are too large, or that the real one lacks, and can choose the wrong order."], "values": {"anisotropy_constant_MJ_per_m3": 2.42, "anisotropy_energy_meV_per_magnetic_atom": 0.43, "easy_axis": "c", "hard_axis": "a", "direction_is_clear_of_the_k_point_error": true, "orbital_moments_μB": {"spins along c": {"V": 0.022}, "spins along b": {"V": -0.013}}}, "structure": {"cell": {"a": 4.455, "b": 2.699, "c": 4.77}, "sites": [["V", "2e", 0.25, 0, 0.1724], ["Pt", "2f", 0.25, 0.5, 0.6766]], "relaxed_in": "r²SCAN", "starting_structure": "a calculated one from the Materials Project"}, "ground_state": {"method": "r²SCAN", "program": "dft", "energy_above_hull_meV_per_atom": 0, "magnetic_order": "antiferromagnetic"}, "notes_on_the_results": {"notes": ["Spin–orbit coupling is added to the collinear state by second variation. In r²SCAN the spin moments within atomic spheres are V ±1.40 μB.", "The easiest direction is c. Spins along b cost 0.43 meV per magnetic atom more, and along a, the hardest, 0.51. The barrier between the first two is K = 2.42 MJ/m³, to within about 0.08 from the k-points and how they are summed.", "In meV per magnetic atom, the energy along b less that along c is made of +0.41 from spin–orbit coupling in second variation with smearing, +0.00 from removing the smearing and +0.02 from the dipolar fields between the atoms (without a sample's shape). Half the change in each element's spin–orbit energy is V −0.03, Pt +0.47. That splits what two elements cause together equally between them, and would add up to the first part if second order were exact.", "Orbital moments are means over a site's atoms, projected on orthogonalised (Löwdin) atomic orbitals, in second variation, and positive where parallel to the atom's spin.", "The dipolar part is summed over the spin density of the run without spin–orbit coupling. It leaves out each atom's field on itself, taking an atom to be all the points that lie nearest to it.", "In its projected form, r²SCAN sees the spin density only along the direction that is being tested, so a tilt of the spins away from that direction has no exchange field.", "The finest k-mesh has 3,528 points. The directions' energies are summed on it by tetrahedra, which have no smearing but converge more slowly with the k-mesh. The density, the spin and orbital moments and the elements' shares have a Gaussian smearing of 0.1 eV. The PAW data and the cutoff, of 627 eV, are the defaults of the DFT code."]}, "run_times": {"this_property": ["r²SCAN single point (8 atoms, 441 k-points, spin-polarised): 60 s on 4 vCPUs (Intel Xeon).", "NumPy and SciPy, dipolar sum over the spin density: 6 s on 4 vCPUs (Intel Xeon).", "r²SCAN single point with force-theorem magnetic anisotropy, continued from the converged state (8 atoms, 441 k-points, 3,528-point k-mesh for the non-self-consistent bands, spin-polarised): 8.6 min on 4 vCPUs (Intel Xeon).", "Together these used 39 vCPU-minutes."]}}